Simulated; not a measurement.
{"formula": "YMgNi", "space_group": "C2/m", "property": "electric field gradients and quadrupole couplings", "method": {"name": "r²SCAN", "program": "our DFT code", "known_error": "In our tests on 74 crystals, 83 quadrupole couplings of various elements lay typically 10% from the measured ones, and within 25% four times in five, though small ones can be far off."}, "notes": ["The gradients are for atoms at rest. Vzz is the tensor's principal value of largest size. A coupling is the size of eQVzz/h, for the isotope's tabulated quadrupole moment Q (Stone, IAEA, INDC(NDS)-0833, 2021).", "The gradient at Ni is less sure than the known error says. In our repeats of gradients over 0.3 × 10²¹ V/m² that passed our other checks, our DFT code's and VASP's sizes differed by over a quarter at 17 of 48 sites of Ni and 12 of 44 of Ir, against 4% of all others."], "caution": "Some of these results are doubtful; see the notes after them.", "structure": {"cell": {"a": 10.072, "b": 3.936, "c": 7.346, "beta": 122.19}, "sites": [["Y", "4i", 0.0735, 0, 0.3375], ["Mg", "4i", 0.316, 0, 0.9194], ["Ni", "4i", 0.369, 0, 0.3397]], "relaxed_in": "r²SCAN", "starting_structure": "a calculated one from the Open Quantum Materials Database"}, "values": {"sites": {"Y": {"Vzz_1e21_V_per_m2": 3.43, "asymmetry": 0.53}, "Mg": {"Vzz_1e21_V_per_m2": -0.83, "asymmetry": 0.77, "Vzz_axis": "at 49° to its shortest bond (to Ni)", "isotope": "25Mg", "quadrupole_coupling_size_MHz": 4.02, "highest_NQR_line_MHz": 1.1}, "Ni": {"Vzz_1e21_V_per_m2": -3.85, "asymmetry": 0.74, "isotope": "61Ni", "quadrupole_coupling_size_MHz": 15.1, "highest_NQR_line_MHz": 8.2}}}, "ground_state": {"method": "r²SCAN", "program": "our DFT code", "energy_above_hull_meV_per_atom": 15, "magnetic_order": "none"}, "notes_on_the_results": {"notes": ["At Y and Ni, a coarser mesh of k-points may change the gradient by up to a quarter, or by 0.04 × 10²¹ V/m² where it is small.", "The remaining notes are on the crystal's structure and ground state.", "The crystal lies 15 meV per atom above another structure of this formula, one built by analogy in space group Cmcm."]}, "run_times": {"this_property": ["Our DFT code, r²SCAN single point with electric field gradients, 2 runs (6 atoms): 14 s (1,512 k-points) and 28 s (3,300 k-points) on 16 vCPUs (AMD EPYC)."]}}